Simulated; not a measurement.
{"formula": "Cr2B", "space_group": "Fddd", "property": "plasma frequency and Fermi velocity", "method": {"name": "r²SCAN", "program": "The DFT code and BoltzTraP2 26.3.1", "known_error": "In our tests on 28 metals, its plasma frequencies missed the measured ones by 13% in the median and were mostly too high, most of all in the magnets Fe and FeSn, at 1.7 and 2.6 times the measured."}, "notes": ["BoltzTraP2 interpolated the bands from 1436 irreducible k-points. The sums over the Fermi surface are at 300 K, without spin–orbit coupling. The plasma frequency is Drude's, unscreened. All electrons are taken to have one mean free path λ, which isn't calculated. Correlations that make electrons heavier are left out.", "These are the figures of the magnetic order that is given, and can change much with that order.", "The remaining notes are on the crystal's structure and ground state.", "r²SCAN puts the magnetic metals Cr, Fe and Co too low in energy beside many of their compounds, so one that has been made can seem unstable, most of all where that element is among its competing phases.", "r²SCAN can give a metal moments that are too large, or that the real one lacks, and can choose the wrong order."], "caution": "Some of these results are doubtful; see the notes after them.", "structure": {"origin_choice": 2, "cell": {"a": 4.228, "b": 7.338, "c": 14.582}, "sites": [["Cr", "16f", 0.125, 0.2908, 0.125], ["Cr", "16g", 0.125, 0.125, 0.5412], ["B", "16g", 0.125, 0.125, 0.2505]], "relaxed_in": "r²SCAN", "starting_structure": "a calculated one from the Materials Project"}, "values": {"plasma_frequency_eV": 1.62, "rms_fermi_velocity_1e5_m_per_s": 1.52, "resistivity_times_mean_free_path_1e-16_ohm_m2": 31.2, "lowest_plasma_frequency_eV": 1.4, "highest_plasma_frequency_eV": 1.85, "resistivity_times_mean_free_path_along_best_axis_1e-16_ohm_m2": 24.9, "resistivity_times_mean_free_path_along_worst_axis_1e-16_ohm_m2": 39.1}, "ground_state": {"method": "r²SCAN", "program": "dft", "energy_above_hull_meV_per_atom": 58, "magnetic_order": "antiferromagnetic"}, "notes_on_the_results": {"notes": ["The plasma frequency is 1.85 eV along b, 1.58 along a and 1.40 along c, with a root mean square of 1.62.", "The resistivity times λ is 24.9 × 10⁻¹⁶ Ω m² along b, 33.0 along a and 39.1 along c, with a harmonic mean of 31.2.", "A check of the slopes at some points suggests that the interpolation makes the plasma frequency about 4% too low.", "The remaining notes are on the crystal's structure and ground state.", "In its magnetic order, a distortion shifts atoms by up to 0.02 Å, which is averaged out in the structure that is given."]}, "run_times": {"this_property": ["r²SCAN single point with band energies, 6 runs (12 atoms, 768 k-points, spin-polarised): from 2.2 min (bands at 718 k-points) to 6.2 min (bands at 504 k-points) on 16 vCPUs (AMD EPYC), summing to 21 min.", "BoltzTraP2, band interpolation and Boltzmann transport, 3 runs (12 atoms, 14 bands): from 7 s (190 irreducible k-points) to 15 s (1,436 irreducible k-points) on 4 vCPUs (AMD EPYC), summing to 31 s.", "Together these used 5.6 vCPU-hours."]}}